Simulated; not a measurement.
{"formula": "Cs4NaCd3F12", "space_group": "Im-3m", "property": "magnetic ground state among collinear orders", "method": {"name": "r²SCAN", "program": "dft", "known_error": "On oxides and halides that come out as metals without a U in our tests, it told rightly whether a magnet has a net moment or is an antiferromagnet in 25 of 44, and gave moments to 32 of 38 that have no magnetic order. Its competing phases and elements may have used any of our builds. Put on one zero, their energies agreed within 0.13 meV per atom in nine of ten, but about one magnetic run in fifty ended in another state."}, "notes": ["The moments are spins alone, and a site's is that within a sphere whose radius is about 0.4 of its atom's shortest bond.", "A label such as F1 counts that element's sites, in the structure's order.", "Without a U, r²SCAN can turn an insulating oxide or halide with moments into a metal.", "r²SCAN can give a metal moments that are too large, or that the real one lacks, and can choose the wrong order."], "caution": "Some of these results are doubtful; see the notes after them.", "structure": {"cell": {"a": 8.935}, "sites": [["Cs", "8c", 0.25, 0.25, 0.25], ["Na", "2a", 0, 0, 0], ["Cd", "6b", 0, 0.5, 0.5], ["F", "12d", 0.25, 0, 0.5], ["F", "12e", 0.2609, 0, 0]], "relaxed_in": "r²SCAN", "starting_structure": "a calculated one from the Alexandria database"}, "values": {"magnetic_order": "ferromagnetic", "kind_of_order_is_decided_in_this_method": false, "net_moment_μB_per_formula_unit": 1.0, "magnetisation_T": 0.033, "site_moments_μB": {"Cd": 0.08, "F1": 0.06, "F2": 0.08}, "spin_polarisation_at_fermi_level_percent": -100, "whole_band_gap_of_the_insulating_spin_eV": 5.38, "list_of_orders": [{"order": "parallel spins", "energy_meV_per_magnetic_atom": 0}, {"order": "no moments", "energy_meV_per_magnetic_atom": 14.9}]}, "ground_state": {"method": "r²SCAN", "program": "dft", "energy_above_hull_meV_per_atom": 0}, "notes_on_the_results": {"notes": ["A rougher run with slight opposed spins ended close enough in energy to parallel spins that those may not be the lowest, so the kind of order isn't decided.", "By their coarse meshes of k-points, the list's energies can be several meV off.", "The polarisation is averaged over about 0.1 eV, and is negative since it favours the minority spin.", "The pairs that F bridges at over 140° are Cd–F–Cd at 4.47 Å (180°).", "This is the lowest state found from five collinear starts. The list's distances and energies, per Cd, are from rougher runs with fewer k-points, on the structure relaxed from parallel spins. With the full k-points, and relaxed only where that promised a gain, the best other state lies 19.0 meV per Cd higher. One rougher run, whose opposed spins are slight within the atomic spheres, ended 9.5 meV per Cd above parallel spins, and isn't counted among the other states. So parallel spins may lead by less or not at all.", "The ground state's Fermi level lies about 0.1 eV below a gap of about 5.0 eV, with 1 hole between them for every 20 atoms. A functional without exact exchange, or a high symmetry, can spread out a carrier that the real crystal traps. It is a half-metal, with its gap in the majority spin."]}}